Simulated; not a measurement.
{"formula": "Co5Al2SiB2", "space_group": "P4/mbm", "property": "plasma frequency and Fermi velocity", "method": {"name": "r²SCAN", "program": "The DFT code and BoltzTraP2 26.3.1", "known_error": "In our tests on 28 metals, its plasma frequencies missed the measured ones by 13% in the median and were mostly too high, most of all in the magnets Fe and FeSn, at 1.7 and 2.6 times the measured."}, "notes": ["BoltzTraP2 interpolated the bands from 285 irreducible k-points. The sums over the Fermi surface are at 300 K, without spin–orbit coupling. The plasma frequency is Drude's, unscreened. All electrons are taken to have one mean free path λ, which isn't calculated. Correlations that make electrons heavier are left out.", "These are the figures of the magnetic order that is given, and can change much with that order.", "The remaining notes are on the crystal's structure and ground state.", "r²SCAN puts the magnetic metals Cr, Fe and Co too low in energy beside many of their compounds, so one that has been made can seem unstable, most of all where that element is among its competing phases."], "caution": "The crystal's structure or ground state is in some doubt; see the notes after the results.", "values": {"plasma_frequency_eV": 3.08, "rms_fermi_velocity_1e5_m_per_s": 3.47, "resistivity_times_mean_free_path_1e-16_ohm_m2": 19.4, "lowest_plasma_frequency_eV": 2.26, "highest_plasma_frequency_eV": 4.27, "resistivity_times_mean_free_path_along_best_axis_1e-16_ohm_m2": 11.1, "resistivity_times_mean_free_path_along_worst_axis_1e-16_ohm_m2": 30.9, "spin_polarisation_of_current_percent": 30}, "structure": {"cell": {"a": 8.432, "c": 2.746}, "sites": [["Co", "2c", 0, 0.5, 0.5], ["Co", "8j", 0.0727, 0.2111, 0.5], ["Al", "4g", 0.1742, 0.6742, 0], ["Si", "2a", 0, 0, 0], ["B", "4g", 0.3754, 0.8754, 0]], "relaxed_in": "r²SCAN", "starting_structure": "a calculated one from the Alexandria database"}, "ground_state": {"method": "r²SCAN", "program": "dft", "energy_above_hull_meV_per_atom": 13, "magnetic_order": "ferromagnetic", "kind_of_order_is_decided_in_this_method": false}, "notes_on_the_results": {"notes": ["The plasma frequency is 2.26 eV in the ab plane and 4.27 along c, with a root mean square of 3.08.", "The resistivity times λ is 30.9 × 10⁻¹⁶ Ω m² in the ab plane and 11.1 along c, with a harmonic mean of 19.4.", "The mean plasma frequency is 2.48 eV for the majority spin and 1.83 eV for the minority spin, which add in squares. In these sums the two spins have 0.20 and 0.09 states per eV and atom, with root-mean-square velocities of 3.36 and 3.73 × 10⁵ m/s. With one relaxation time, the current's spin polarisation is 30%, in favour of the majority spin.", "The remaining notes are on the crystal's structure and ground state.", "The magnetic order is undecided, since the lowest states are too close to rank with confidence. DFT often gives a metal weak moments that the real one lacks, so this one's may not be real."]}, "run_times": {"this_property": ["r²SCAN single point with band energies, 5 runs (20 atoms, 450 k-points, spin-polarised): from 22 s (bands at 54 k-points) to 58 s (bands at 320 k-points) on 16 vCPUs (AMD EPYC), summing to 2.8 min.", "BoltzTraP2, band interpolation and Boltzmann transport, 3 runs (20 atoms): from 5 s (22 bands, 54 irreducible k-points) to 7 s (23 bands, 285 irreducible k-points) on 4 vCPUs (AMD EPYC), summing to 18 s.", "Together these used 46 vCPU-minutes."]}}